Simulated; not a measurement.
{"formula": "RbTl3Mn2Cl9", "space_group": "P-3m1", "property": "Bader charges", "method": {"name": "r²SCAN+U+rVV10 (U = 1.7 eV on Mn), with Bader's analysis of the density", "program": "our DFT code", "known_error": "In our tests on over 100 crystals, our DFT code's and VASP's mean charges of an element differed by 0.01 e in the median, and by about 0.3 e at most, in perchlorates, where our DFT code's match a calculation with all the electrons."}, "notes": ["A Bader charge is not an oxidation state: in a salt it's usually smaller, and in an alloy it also counts how the atoms share the space.", "Our own script averages the atoms' charges, and gives any maximum of the density on a bond between two like atoms of a non-metal or metalloid to those atoms.", "Electrons between the atoms, as in an electride, count as an atom's unless the density has a maximum there.", "The values leave out spin–orbit coupling.", "The remaining notes are on the crystal's structure and ground state.", "r²SCAN+U+rVV10 can choose the wrong magnetic order, or give one to a crystal that really has none."], "caution": "The crystal's structure or ground state is in some doubt; see the notes after the results.", "values": {"mean_charges_e": {"Rb": 0.88, "Tl": 0.79, "Mn": 1.52, "Cl": -0.7}, "mean_basin_volumes_Å3": {"Rb": 27.5, "Tl": 31.5, "Mn": 10.2, "Cl": 28.8}}, "structure": {"cell": {"a": 6.968, "c": 10.555}, "sites": [["Rb", "1a", 0, 0, 0], ["Tl", "1b", 0, 0, 0.5], ["Tl", "2d", "1/3", "2/3", 0.2594], ["Mn", "2d", "1/3", "2/3", 0.6494], ["Cl", "3f", 0.5, 0, 0.5], ["Cl", "6i", 0.1661, 0.8339, 0.7653]], "relaxed_in": "r²SCAN+U+rVV10 (U = 1.7 eV on Mn)", "starting_structure": "a calculated one from the Alexandria database"}, "ground_state": {"method": "r²SCAN+U+rVV10", "program": "our DFT code", "energy_above_hull_meV_per_atom": 86, "magnetic_order": "ferromagnetic", "kind_of_order_is_decided_in_this_method": false}, "notes_on_the_results": {"notes": ["The basins leave out 10% of the cell, where the density is under 0.001 electrons per bohr³.", "The remaining notes are on the crystal's structure and ground state.", "The magnetic order is undecided, since the lowest states are too close to rank with confidence.", "The Mn ions lie on a symmetry axis and, by a rough count from the net moment, may have their d level partly filled, and no run started from a Jahn–Teller distortion that alternates from ion to ion. So r²SCAN+U+rVV10 could have missed a gap that needs such a distortion, or an order of the orbitals or charges.", "The ground state's Fermi level lies about 0.2 eV below a gap of about 2.9 eV, with 1 hole between them for every 15 atoms.", "The crystal comes out as a metal with its U, which suits insulators: a U favours moments, and an order of charges or orbitals that would open a gap can be missed."]}, "run_times": {"this_property": ["Our DFT code, r²SCAN+U+rVV10 single point with Bader charges (15 atoms, 288 k-points, spin-polarised): 65 s on 16 vCPUs (Intel Xeon)."]}}